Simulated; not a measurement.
{"formula": "HgCd7Te8", "space_group": "F-43m", "property": "Raman spectrum", "method": {"name": "harmonic modes at Γ, from force constants by displacements in r²SCAN+rVV10, and Born charges and Raman tensors by perturbation theory in r²SCAN, with Placzek's formula for a powder's areas at 532 nm and 300 K, off resonance", "program": "The DFT code, with our own scripts for the modes, their symmetries and their areas", "known_error": "In our tests on 40 insulators, half of 110 measured Raman lines were met within 1.4%, and nine in ten within 7%; the line of largest area was the one that is measured strongest in 8 of 10 crystals (whose spectra we took from memory), and no efficiency was set against a measured one."}, "notes": ["Strongest means of largest area. Widths aren't calculated, and a narrow line may stand taller.", "Only a few kinds of bond are examined in naming a mode's motion, so it may also stretch others.", "The values leave out spin–orbit coupling.", "The remaining notes are on the crystal's structure and ground state.", "Without spin–orbit coupling, a narrow gap in r²SCAN+rVV10 of a compound of Sb, Te, Hg or Tl can be too wide as well as too narrow.", "With spin–orbit coupling a gap in r²SCAN+rVV10 is usually too narrow, so it needn't be nearer the real one than the gap without."], "caution": "Some of these results are doubtful; see the notes after them.", "values": {"lines_allowed_by_symmetry": 14, "strongest_line_cm-1": 146, "strongest_line_percent_of_area": 30, "strongest_line_efficiency_1e-9_per_cm_per_sr": 220, "total_efficiency_1e-9_per_cm_per_sr": 740, "lines": [{"frequency_cm-1": 21, "symmetry": "T2", "area_percent_of_strongest": null, "kinetic_energy_and_motion": "Hg 47%, Te 33%, Cd 20%"}, {"frequency_cm-1": 26, "symmetry": "E", "area_percent_of_strongest": null, "kinetic_energy_and_motion": "Cd 53%, Te 47%"}, {"frequency_cm-1": 30, "symmetry": "T2", "area_percent_of_strongest": null, "kinetic_energy_and_motion": "Cd 57%, Te 41%"}, {"frequency_cm-1": 100, "symmetry": "T2", "area_percent_of_strongest": 8, "kinetic_energy_and_motion": "Cd 44%, Te 31%, Hg 24%"}, {"frequency_cm-1": 107, "symmetry": "A1", "area_percent_of_strongest": "<1", "kinetic_energy_and_motion": "Cd 61%, Te 39%"}, {"frequency_cm-1": 120, "symmetry": "T2", "area_percent_of_strongest": 5, "kinetic_energy_and_motion": "Cd 47%, Te 38%"}, {"frequency_cm-1": 130, "symmetry": "A1", "area_percent_of_strongest": 82, "kinetic_energy_and_motion": "Te 100%"}, {"frequency_cm-1": 130, "symmetry": "E", "area_percent_of_strongest": "<1", "kinetic_energy_and_motion": "Te 100%"}, {"frequency_cm-1": 133, "symmetry": "T2", "area_percent_of_strongest": 17, "kinetic_energy_and_motion": "Cd 66%, Te 32%; stretches Cd–Te"}, {"frequency_cm-1": 142, "symmetry": "T2", "area_percent_of_strongest": 91, "kinetic_energy_and_motion": "Te 50%, Cd 49%; stretches Cd–Te"}, {"frequency_cm-1": 145, "symmetry": "E", "area_percent_of_strongest": "<1", "kinetic_energy_and_motion": "Te 53%, Cd 47%; stretches Cd–Te"}, {"frequency_cm-1": 146, "symmetry": "T2", "area_percent_of_strongest": 20, "kinetic_energy_and_motion": "Te 63%, Cd 36%; stretches Cd–Te"}, {"frequency_cm-1": 146, "symmetry": "A1", "area_percent_of_strongest": 100, "kinetic_energy_and_motion": "Te 61%, Cd 39%; stretches Cd–Te"}, {"frequency_cm-1": 148, "symmetry": "T2", "area_percent_of_strongest": 8, "kinetic_energy_and_motion": "Te 60%, Cd 40%; stretches Cd–Te"}], "optical_modes_by_where_symmetry_allows_them": {"Raman": "3A1 + 3E", "Raman and infrared": "8T2", "neither Raman nor infrared": "4T1"}, "mean_electronic_permittivity": 8.12}, "structure": {"cell": {"a": 13.037}, "sites": [["Hg", "4a", 0, 0, 0], ["Cd", "4b", 0.5, 0.5, 0.5], ["Cd", "24g", 0.0003, 0.25, 0.25], ["Te", "16e", 0.375, 0.375, 0.375], ["Te", "16e", 0.8747, 0.8747, 0.8747]], "relaxed_in": "r²SCAN+rVV10", "starting_structure": "an ordered model of a disordered alloy, made by putting other elements into a structure from the Materials Project or the Crystallography Open Database and relaxing it with the learned potential PET-OMat"}, "ground_state": {"method": "r²SCAN+rVV10", "program": "dft", "energy_above_hull_meV_per_atom": 2, "magnetic_order": "none"}, "notes_on_the_results": {"notes": ["Its lines under 50 cm⁻¹ aren't counted among the strongest, in the shares or in the efficiencies. They lie close to the laser's own line, and their areas go nearly as the inverse square of an unsure frequency. As calculated, and in percent of the strongest line above 50 cm⁻¹, those areas are 712 at 21, 4 at 26 and 82 at 30 cm⁻¹.", "The line at 142 cm⁻¹ is 91% as strong as the strongest, so a small error could make them change places.", "A spectrum might not resolve the strongest and the lines at 144.7, 145.8 and 147.9 cm⁻¹. As one line, they would have an efficiency of 286 × 10⁻⁹ per cm and steradian, but only vibrations that symmetry makes equal count as one line here.", "In the vibration at 146 cm⁻¹, with the largest move of an atom taken as 0.1 Å, the first-order changes of length include −0.09 to +0.10 Å for Cd–Te (2.82 Å long) and −0.09 Å for Hg–Te (2.83 Å long).", "With a least direct gap of only 0.86 eV in r²SCAN+rVV10, the Raman strengths are rough, and in our test a gap of 1.2 eV gave ZnO the wrong strongest line. They grow fast as a gap narrows, so any error in the gap shows in them, and a laser of 2.33 eV that is near the real gap, or above it, gives other strengths, by resonance.", "Polar modes are given at their transverse frequencies, with only the Raman area that is scattered within about 15 cm⁻¹ of those. Their longitudinal and oblique waves scatter at other frequencies, up to 164 cm⁻¹, and are left out of the lines, the total and the shares.", "A separate calculation of its harmonic spectrum, by frozen waves, found no imaginary mode at its own wavevectors.", "The remaining notes are on the crystal's structure and ground state.", "The ground state's band edges weren't searched for again with spin–orbit coupling, so its gap with that may be too wide."]}, "run_times": {"this_property": ["r²SCAN+rVV10 finite-difference Γ-point phonons with their ground state (16 atoms, 4×4×4 k-mesh): 2.3 min on 16 vCPUs (AMD EPYC).", "r²SCAN DFPT permittivity and Born charges with their ground state (16 atoms, 4×4×4 k-mesh, further k-points of its own for the field's response): 86 s on 16 vCPUs (AMD EPYC).", "r²SCAN DFPT Raman tensors and χ⁽²⁾ with their ground state (16 atoms, 3×3×3 k-mesh, 5×5×5 k-mesh for the density and further k-points of its own for the field's response): 29 min on 16 vCPUs (AMD EPYC).", "Together these used 8.6 vCPU-hours."]}}